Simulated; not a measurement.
{"formula": "Ag(NO3)2", "space_group": "C2/c", "property": "surface energy and band edges", "of": {"face": "(0 2 1)", "termination": "Ag, with O at 0.41 Å beneath it as cut"}, "method": {"name": "r²SCAN+rVV10 on a slab", "program": "dft"}, "notes": ["The cut breaks 9.3 Ag–O (2.17 to 2.61 Å) bonds per nm², for the two new faces together.", "The slab is bare and stoichiometric. A learned potential (PET-OMat) chose its cut and starting positions, from which r²SCAN+rVV10 relaxed it, with its middle held.", "The remaining notes are on the crystal's structure and ground state.", "A non-collinear magnetic order, of which none was calculated, may be lower.", "Without a U, the gap in r²SCAN+rVV10 of a compound with moments on an open d shell can be several times too narrow.", "r²SCAN+rVV10 can choose the wrong magnetic order, or give one to a crystal that really has none."], "caution": "Some of these results are doubtful; see the notes after them.", "structure": {"cell": {"a": 8.279, "b": 9.443, "c": 7.256, "beta": 120.66}, "sites": [["Ag", "4e", 0, 0.0916, 0.25], ["N", "8f", 0.2396, 0.3442, 0.2069], ["O", "8f", 0.1246, 0.0755, 0.6604], ["O", "8f", 0.1449, 0.3715, 0.0185], ["O", "8f", 0.2212, 0.237, 0.2975]], "relaxed_in": "r²SCAN+rVV10", "starting_structure": "a calculated one from the Alexandria database", "slab": {"atoms": 216, "thickness_A": 22.6, "surface_cell": {"a": 8.28, "b": 15.68, "gamma": 86.8}}}, "values": {"surface_energy_J_per_m2": null, "ionisation_energy_eV": null, "electron_affinity_eV": null}, "ground_state": {"method": "r²SCAN+rVV10", "program": "dft", "energy_above_hull_meV_per_atom": 52, "magnetic_order": "antiferromagnetic"}, "notes_on_the_results": {"notes": ["More than 3.5 Å below the face, neighbouring atoms move 1.0 Å against each other as the slab relaxes, so it may no longer be a piece of this crystal. So its figures are unreliable, and none is given as a value.", "The remaining notes are on the crystal's structure and ground state.", "The crystal's strongest bonds, judged by their lengths, formed layers before its relaxation, and now form a three-dimensional network.", "The crystal lies 52 meV per atom above another structure of this formula, one built by analogy with a form of PdN₂O₆, in space group P2_1/c."], "on_the_method": {"known_error": "None applies, since it gives no value."}}, "run_times": {"this_property": ["The learned potential PET-OMat, first guess at the structure, which DFT may not use (36 atoms): 10 s on 4 vCPUs (Intel Xeon).", "The learned potential PET-OMat, screening and relaxations of candidate slabs, 6 runs: from 7 s (at most 96 atoms) to 13 min (at most 200 atoms, 8 faces) on 16 vCPUs (Intel Xeon), summing to 27 min.", "r²SCAN+rVV10 relaxation in a fixed cell, 7 runs (spin-polarised, cell with vacuum): from 5.8 min (72 atoms, 9 k-points, 21 steps) to 27 min (108 atoms, 8 k-points, 34 steps) on 16 vCPUs, summing to 2.1 h.", "r²SCAN+rVV10 relaxation in a fixed cell (216 atoms, 15 k-points, spin-polarised, cell with vacuum, 7 steps): 21 min on 32 vCPUs (Intel Xeon).", "r²SCAN+rVV10 single point, 10 runs (spin-polarised): from 25 s (36 atoms, 72 k-points) to 12 min (216 atoms, 8 k-points, cell with vacuum) on 16 vCPUs, summing to 46 min.", "r²SCAN+rVV10 single point (216 atoms, 28 k-points, spin-polarised, cell with vacuum): 21 min on 32 vCPUs (Intel Xeon).", "r²SCAN+rVV10 single point with band energies, 3 runs (spin-polarised): from 13 s (36 atoms, 20 k-points, bands at 1 k-point) to 18 min (216 atoms, 8 k-points, bands at 17 k-points, cell with vacuum) on 16 vCPUs (Intel Xeon), summing to 18 min.", "HSE06 single point with band energies (36 atoms, 20 k-points, bands at 1 k-point, spin-polarised): 79 s on 16 vCPUs (Intel Xeon).", "Together these used 81 vCPU-hours.", "These runs were for 5 cuts of its faces together."]}}